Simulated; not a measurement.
{"formula": "Ba4GaBi", "space_group": "C2/c", "property": "orbital make-up of the electronic states", "method": {"name": "r²SCAN, with Löwdin's projections of the states", "program": "our DFT code", "known_error": "In our tests on 61 crystals, our DFT code and VASP agreed within 0.05 eV on a centre and 1 point on a share nine times in ten, but another choice of orbitals often changes a share by 10 to 60% of itself, and typically moves a centre by 0.1 eV, or by 0.3 for an early metal's d and 0.7 for a metal's p."}, "notes": ["Our DFT code projects the states on free atoms' orbitals, made orthogonal by Löwdin's method, and our own script averages over energy, so counts and shares are approximate.", "A shell's centre is the mean energy of the middle 80% of its filled states, over all its element's atoms, and its marks are the means around their 10% and 90% points. Its count includes its share of the bonds, so a formally empty shell has one too.", "Energies are from the Fermi level, and states are counted down to −17 eV. A shell may have gaps between its marks, so its centre is a mean and needn't be a level. Weight in a distant band can pull a mark far out, and the centre too.", "Densities of states are of both spins, and are converged to about 5%, except beside narrow peaks and in dips. Those at the Fermi level are averaged over about 0.1 eV, so beside a steep edge they take in its tail.", "The rest of the states lies in shells that aren't named, such as most elements' outer s, or in no orbital, as between the atoms. Most metals' empty p shells aren't projected on, so their neighbours' counts and shares take in part of that weight.", "The empty d shell of Ba is projected on for the shares, and not for the counts.", "The d shell of Ba is wide enough to take in part of the neighbours' states, so its weight at the Fermi level can be too high.", "These states are calculated without spin–orbit coupling, which would split Ba 5p and Bi 6p."], "caution": "The crystal's structure or ground state is in some doubt; see the notes after the results.", "values": {"filled_shells": {"Ba 5p": {"electrons_per_atom": 6.0, "centre_eV": -14.5, "lower_mark_eV": -14.8, "upper_mark_eV": -14.2}, "Ga 4s": {"electrons_per_atom": 1.7, "centre_eV": -5.3, "lower_mark_eV": -5.7, "upper_mark_eV": -4.3}, "Ga 4p": {"electrons_per_atom": 3.4, "centre_eV": -0.62, "lower_mark_eV": -3.5, "upper_mark_eV": -0.3}, "Bi 6s": {"electrons_per_atom": 1.9, "centre_eV": -10.41, "lower_mark_eV": -10.6, "upper_mark_eV": -10.3}, "Bi 6p": {"electrons_per_atom": 4.9, "centre_eV": -1.99, "lower_mark_eV": -2.4, "upper_mark_eV": -1.2}}, "states_at_the_fermi_level_per_eV_per_atom": 0.4, "mean_states_per_eV_per_atom_in_ranges_from_the_fermi_level": {"−1.5 to 0 eV": 0.67, "−0.3 to 0 eV": 0.48, "0 to 0.3 eV": 0.44, "0 to 1.5 eV": 1.08}, "shares_at_the_fermi_level_percent": {"Ba 5d": 57, "Ga 4p": 21, "Bi 6p": 4, "Ga 4s": 1, "Bi 6s": 1, "the rest": 16}, "states_at_the_fermi_level_per_eV_per_atom_of_its_element": {"Ba 5d": 0.34, "Ga 4s": 0.019, "Ga 4p": 0.51, "Bi 6s": 0.015, "Bi 6p": 0.096}}, "structure": {"cell": {"a": 10.825, "b": 15.547, "c": 7.813, "beta": 121.76}, "sites": [["Ba", "8f", 0.1174, 0.1742, 0.084], ["Ba", "8f", 0.2057, 0.4403, 0.2846], ["Ga", "4e", 0, 0.9987, 0.25], ["Bi", "4e", 0, 0.6345, 0.25]], "relaxed_in": "r²SCAN", "starting_structure": "a calculated one from the Alexandria database"}, "ground_state": {"method": "r²SCAN", "program": "our DFT code", "energy_above_hull_meV_per_atom": 41, "magnetic_order": "ferromagnetic", "kind_of_order_is_decided_in_this_method": false}, "notes_on_the_results": {"notes": ["Within 1.5 eV of the Fermi level the density of states, per eV and atom and averaged over about 0.1 eV, is highest (1.56) at −0.40 eV. It stays above half of that from −0.83 to −0.23 eV. Unaveraged, it is under 0.002, as in a gap or a very light band, from about −1.63 to −1.43 eV.", "The remaining notes are on the crystal's structure and ground state.", "The magnetic order is undecided, since a rougher run with opposed spins, which are slight within the atomic spheres, ended near or below parallel spins and wasn't followed up. DFT often gives a metal weak moments that the real one lacks, so this one's may not be real."]}, "run_times": {"this_property": ["Our DFT code, r²SCAN single point with density of states, 4 runs (12 atoms, 5×5×5 k-mesh, 10×10×10 k-mesh for the density of states, spin-polarised): 18 to 21 min each on 16 vCPUs (AMD EPYC), summing to 77 min.", "Of these, the runs added for the analysis of the shells (methods run: r²SCAN) used 9.8 vCPU-hours.", "Of these, the runs added for the analysis of the Fermi level (methods run: r²SCAN) used 11 vCPU-hours.", "A calculation may also rest on runs that weren't added for it."]}}